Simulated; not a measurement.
{"formula": "Ca2Ir2InSn3", "space_group": "Cm", "property": "Mössbauer parameters", "of": {"nucleus": "119Sn"}, "method": {"name": "r²SCAN", "program": "dft", "known_error": "In our tests its isomer shifts missed 27 measured ones by 0.12 mm/s on average, and its splittings were typically a quarter off, and too large for tin(II)."}, "notes": ["The parameters are for atoms at rest. Velocities are for the γ ray of 23.87 keV. The splitting has the sign of eQVzz, for the excited level's tabulated quadrupole moment Q of −132 mb (Stone, IAEA, INDC(NDS)-0833, 2021). A site's number counts its element's sites in the structure's order.", "The isomer shift is against CaSnO₃ or SnO₂, from the density at the nucleus by a straight line that is fitted to the measured shifts of 27 sites. How well it ranks similar crystals hasn't been tested.", "Spin–orbit coupling is left out, which can move the gradients at and beside Ir, In and Sn. In our tests it moved some heavy elements' by next to nothing, and Bi's in Bi₂Se₃ by over half."], "values": {"sites": {"Sn1": {"isomer_shift_mm_per_s": 1.74, "quadrupole_splitting_mm_per_s": -1.24, "Vzz_1e21_V_per_m2": 14.9, "asymmetry": 0.14, "Vzz_axis": "along a"}, "Sn2": {"isomer_shift_mm_per_s": 1.76, "quadrupole_splitting_mm_per_s": -1.19, "Vzz_1e21_V_per_m2": 14.1, "asymmetry": 0.37, "Vzz_axis": "at 61° to its shortest bond (to Ir)"}, "Sn3": {"isomer_shift_mm_per_s": 1.73, "quadrupole_splitting_mm_per_s": -1.02, "Vzz_1e21_V_per_m2": 12.1, "asymmetry": 0.29, "Vzz_axis": "at 64° to its shortest bond (to Ir)"}}, "mean_isomer_shift_mm_per_s": 1.74}, "structure": {"cell": {"a": 10.799, "b": 4.354, "c": 7.58, "beta": 90.33}, "sites": [["Ca", "2a", 0, 0, 0], ["Ca", "2a", 0.1354, 0, 0.5013], ["Ir", "2a", 0.279, 0, 0.9974], ["Ir", "2a", 0.8549, 0, 0.5085], ["In", "2a", 0.4257, 0, 0.2985], ["Sn", "2a", 0.4218, 0, 0.7012], ["Sn", "2a", 0.7116, 0, 0.8014], ["Sn", "2a", 0.7183, 0, 0.2058]], "relaxed_in": "r²SCAN", "starting_structure": "a calculated one from the Open Quantum Materials Database"}, "ground_state": {"method": "r²SCAN", "program": "dft", "energy_above_hull_meV_per_atom": 0, "magnetic_order": "none"}, "notes_on_the_results": {"notes": ["By Löwdin's projections, Sn1's valence shell holds 1.36 s and 2.78 p electrons, of which the p orbital along the axis of Vzz holds 0.84 electrons, and the two across it 0.97 each on average; Sn2's valence shell holds 1.39 s and 2.79 p electrons, of which the p orbital along the axis of Vzz holds 0.85 electrons, and the two across it 0.97 each on average; Sn3's valence shell holds 1.34 s and 2.81 p electrons, of which the p orbital along the axis of Vzz holds 0.87 electrons, and the two across it 0.97 each on average. These counts move charge from anions to cations, so they compare only between sites with like neighbours, and to about 0.03 electron. In our tests an imbalance of under 0.2 electron followed the gradient poorly. In a few test crystals an s electron was worth about +3.6 mm/s of shift, and a p electron −0.4."]}, "run_times": {"this_property": ["r²SCAN single point with electric field gradients, 2 runs (8 atoms): 37 s (1,080 k-points) and 47 s (2,240 k-points) on 16 vCPUs (AMD EPYC).", "r²SCAN single point (8 atoms, 540 k-points): 19 s on 16 vCPUs (AMD EPYC).", "Together these used 27 vCPU-minutes."]}}